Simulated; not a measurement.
{"material": "amorphous Ta₉₃Ge₇ oxide", "family": "optical oxide films and glasses", "design": {"base": "Ta", "second": "Ge", "second_percent": 7, "third": null, "third_percent": 0, "fourth": null, "fourth_percent": 0}, "nominal_atomic_percent": {"Ge": 2.02, "O": 71.14, "Ta": 26.84}, "method": "The learned potential PET-MAD-S 1.6 cooled 6 melts of about 97 atoms (starting temperature 3900 to 4500 K) at 87 to 99 K/ps, with its pressure corrected to DFT's, to 45% of their starting temperature, and then to 300 K in a few ps. r²SCAN+rVV10 then relaxed each glass's atoms and volume at 0 K. Springs kept the hot anions from pairing. So fast a quench leaves more disorder than a real glass has, and the composition may really crystallise or unmix. VASP then calculated the cells in r²SCAN+rVV10 at one k-point, without spin. A cell counts as relaxed if no force is over 0.15 eV/Å. A learned potential proposes how the ions follow a strain or a field, and directions in which it slides are pinned. That can leave one cell's modulus a fifth too high. The moduli are Voigt's averages, an upper bound. Neighbours are counted within 1.32 times the cation's usual distance to its three nearest anions, and their means are over the cations. The mean bond length averages each kind of bond's median. The formation energy is from the elements' crystals and molecules, whose runs had their own cutoff and k-meshes, with no correction. The electrons' responses are plain r²SCAN's. The spectrum is of independent electrons on a finer mesh, with the empty bands raised by HSE06's shift. Tauc's line is fitted where α is 30,000 to 200,000 per cm, and no gap is given where it ends well below the cells' lowest transitions. The index is at 633 nm, from ε∞ in a finite field, with that spectrum's dispersion.", "check_against_measurements": {"summary": "Against measurements on dense films and bulk glasses of oxides and oxynitrides, this method's mean error, and its root-mean-square error in a change, were: density 1% low and 5% (45 cases); Young's modulus 18% low and 21% (29 cases); index 1% high and 3% (34 cases); dielectric constant κ 3% low and 37% (76 cases); Tauc gap 13% low and 23% (31 cases, and 1 with no value). Over amorphous materials of all sorts, they were 1% high and 2% for 50 bond lengths, and 1% high and 13% for 53 coordination numbers. No formation energy or thermal conductivity was compared.", "properties": {"density": {"bar": "met", "least_change_taken_as_resolved": "12%"}, "Young's modulus": {"bar": "missed, with an error in a change of 21% (23% among films), against a bar of 11% and 64% for predicting no change", "least_change_taken_as_resolved": "26%"}, "refractive index": {"bar": "missed, with an error in a change of 4.1% among films, against a bar of 3.5% and 19% for predicting no change", "least_change_taken_as_resolved": "7%"}, "dielectric constant κ": {"bar": "missed, with an error in a change of 37% (45% among films), against a bar of 15% and 90% for predicting no change", "least_change_taken_as_resolved": "57%"}, "Tauc gap": {"bar": "missed, with an error in a change of 23%, against a bar of 9% and 39% for predicting no change", "least_change_taken_as_resolved": "26%"}, "mean bond length": {"bar": "missed, with an error in a change of 2.7% among films, against a bar of 2% and 22% for predicting no change", "least_change_taken_as_resolved": "4%"}, "mean coordination number": {"bar": "missed, with an error in a change of 13% (15% among films), against a bar of 10% and 69% for predicting no change", "least_change_taken_as_resolved": "17%"}}}, "density_g_per_cm3": {"mean": 7.319, "standard_error": 0.105, "cells": 6}, "youngs_modulus_gpa": {"mean": 98.148, "standard_error": 4.494, "cells": 5}, "refractive_index": {"mean": 2.092, "standard_error": 0.019, "cells": 4}, "static_dielectric_constant": {"mean": 18.162, "standard_error": 0.638, "cells": 4}, "tauc_gap_ev": {"mean": 4.652, "standard_error": 0.004, "cells": 4}, "mean_coordination": {"mean": 5.589, "standard_error": 0.029, "cells": 6}, "mean_bond_length_angstrom": {"mean": 1.947, "standard_error": 0.005, "cells": 6}, "formation_energy_ev_per_atom": {"mean": -2.944, "standard_error": 0.006, "cells": 6}, "reuss_lower_bound_on_youngs_modulus_gpa": 91.38, "neighbours": {"Ge": {"O": {"number": 4.167, "median_distance_angstrom": 1.755}}, "O": {"Ge": {"number": 0.121, "median_distance_angstrom": 1.755}, "Ta": {"number": 2.147, "median_distance_angstrom": 1.958}}, "Ta": {"O": {"number": 5.699, "median_distance_angstrom": 1.958}}}, "spectrum": {"note": "Near and below the gap it includes the defect states that so fast a quench leaves.", "photon_energy_ev": [3.7, 4.2, 4.7, 5.2, 5.7, 6.2, 6.7, 7.2, 7.7], "epsilon_2": [0.0, 0.0, 0.037, 0.934, 2.97, 4.886, 5.567, 5.501, 4.971]}, "notes_on_the_results": {"remarks": ["Cell 4 gave no elastic constants. They came out unstable, which this method's noise can cause.", "HSE06's highest filled and lowest empty levels at Γ, which may be a defect's, lie 4.66, 4.74, 4.70, 4.78 eV apart in the cells. It puts the six levels on each side of the gap 1.06 eV further apart, on average, than r²SCAN does.", "Tauc's line is fitted to the cells' mean r²SCAN spectrum of independent electrons, raised by that much, where α is 30,000 to 200,000 cm⁻¹. α first reaches 10,000 cm⁻¹ at 4.85 eV and 100,000 cm⁻¹ at 5.25 eV.", "The cells' own indices are 2.063, 2.112, 2.135, 2.055, and those cells' mean density is 7.366 g/cm³."]}, "run_times": ["melt and quench on the learned potential PET-MAD-S 1.6 (with VASP's single points, to correct its pressure), 6 runs (97 atoms): 5,132 to 7,922 s each on 4 vCPUs (AMD EPYC).", "r²SCAN+rVV10 relaxation in VASP, 6 runs (97 atoms): 498 to 4,452 s each on 16 vCPUs (AMD EPYC, Intel Xeon).", "r²SCAN response to a field in VASP, 4 runs (97 atoms): 1,584 to 2,979 s each on 16 vCPUs (AMD EPYC, Intel Xeon).", "r²SCAN+rVV10 force constants in VASP, 4 runs (97 atoms): 929 to 1,106 s each on 16 vCPUs (AMD EPYC).", "r²SCAN+rVV10 elastic constants in VASP, 5 runs (97 atoms): 1,385 to 2,416 s each on 16 vCPUs (AMD EPYC, Intel Xeon).", "HSE06 levels in VASP, 4 runs (97 atoms): 218 to 401 s each on 16 vCPUs (AMD EPYC, Intel Xeon).", "r²SCAN optical spectrum in VASP, 4 runs (97 atoms): 626 to 962 s each on 16 vCPUs (AMD EPYC).", "r²SCAN+rVV10 elastic constants in VASP, with no result: 1,621 s on 16 vCPUs (Intel Xeon)."]}